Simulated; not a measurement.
{"formula": "Ca2LaNi4In2", "space_group": "C2/m", "property": "electric field gradients and quadrupole couplings", "method": {"name": "r²SCAN", "program": "our DFT code", "known_error": "In our tests on 74 crystals, 83 quadrupole couplings of various elements lay typically 10% from the measured ones, and within 25% four times in five, though small ones can be far off."}, "notes": ["The gradients are for atoms at rest. Vzz is the tensor's principal value of largest size. A coupling is the size of eQVzz/h, for the isotope's tabulated quadrupole moment Q (Stone, IAEA, INDC(NDS)-0833, 2021). A site's number counts its element's sites in the structure's order.", "Spin–orbit coupling is left out, which can move the gradients at and beside In. In our tests it moved some heavy elements' by next to nothing, and Bi's in Bi₂Se₃ by over half."], "caution": "Some of these results are doubtful; see the notes after them.", "structure": {"cell": {"a": 10.064, "b": 4.379, "c": 8.434, "beta": 97.6}, "sites": [["Ca", "4i", 0.3687, 0, 0.6128], ["La", "2a", 0, 0, 0], ["Ni", "4i", 0.0754, 0, 0.6295], ["Ni", "4i", 0.2547, 0, 0.9192], ["In", "4i", 0.325, 0, 0.2276]], "relaxed_in": "r²SCAN", "starting_structure": "a calculated one from the Open Quantum Materials Database"}, "values": {"sites": {"Ca": {"Vzz_1e21_V_per_m2": 1.58, "asymmetry": 1.0, "isotope": "43Ca", "quadrupole_coupling_size_MHz": 1.56, "highest_NQR_line_MHz": 0.298}, "La": {"Vzz_1e21_V_per_m2": -5.64, "asymmetry": 0.41, "isotope": "139La", "quadrupole_coupling_size_MHz": 28.1, "highest_NQR_line_MHz": 5.91}, "Ni1": {"Vzz_1e21_V_per_m2": 3.13, "asymmetry": 0.9, "isotope": "61Ni", "quadrupole_coupling_size_MHz": 12.2, "highest_NQR_line_MHz": 6.89}, "Ni2": {"Vzz_1e21_V_per_m2": 7.16, "asymmetry": 0.11, "isotope": "61Ni", "quadrupole_coupling_size_MHz": 28.0, "highest_NQR_line_MHz": 14.1}, "In": {"Vzz_1e21_V_per_m2": 19.0, "asymmetry": 0.17, "Vzz_axis": "at 86° to its shortest bond (to Ni)", "isotope": "115In", "quadrupole_coupling_size_MHz": 355, "highest_NQR_line_MHz": 59.1}}}, "ground_state": {"method": "r²SCAN", "program": "our DFT code", "energy_above_hull_meV_per_atom": 95, "magnetic_order": "none"}, "notes_on_the_results": {"notes": ["By Löwdin's projections, In's p orbital along the axis of Vzz holds 0.82 electrons, and the two across it 0.94 each on average. These counts move charge from anions to cations, so they compare only between sites with like neighbours, and to about 0.03 electron. In our tests an imbalance of under 0.2 electron followed the gradient poorly.", "The gradient at Ni1 and Ni2 is less sure than the known error says. In our repeats of gradients over 0.3 × 10²¹ V/m² that passed our other checks, our DFT code's and VASP's sizes differed by over a quarter at 17 of 48 sites of Ni and 12 of 44 of Ir, against 4% of all others.", "At Ca, La, Ni1 and Ni2, a coarser mesh of k-points may change the gradient by up to a quarter, or by 0.04 × 10²¹ V/m² where it is small.", "Where the asymmetry is near 1, Vzz's sign and axis say little."]}, "run_times": {"this_property": ["Our DFT code, r²SCAN single point with electric field gradients, 2 runs (9 atoms): 29 s (1,080 k-points) and 50 s (2,304 k-points) on 16 vCPUs (AMD EPYC).", "Our DFT code, r²SCAN single point (9 atoms, 480 k-points): 20 s on 16 vCPUs (AMD EPYC).", "Together these used 26 vCPU-minutes."]}}